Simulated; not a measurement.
{"formula": "Ba2IrO5", "space_group": "Pnma", "property": "Bader charges", "method": {"name": "r²SCAN, with Bader's analysis of the density", "program": "our DFT code", "known_error": "In our tests on over 100 crystals, our DFT code's and VASP's mean charges of an element differed by 0.01 e in the median, and by about 0.3 e at most, in perchlorates, where our DFT code's match a calculation with all the electrons."}, "notes": ["Sites are numbered by element in the order of the structure's list, and are given only where an element's atoms differ by 0.05 e or more.", "A Bader charge is not an oxidation state: in a salt it's usually smaller, and in an alloy it also counts how the atoms share the space.", "Our own script averages the atoms' charges, and gives any maximum of the density on a bond between two like atoms of a non-metal or metalloid to those atoms.", "The values leave out spin–orbit coupling.", "The remaining notes are on the crystal's structure and ground state.", "With spin–orbit coupling a gap in r²SCAN is usually too narrow, so it needn't be nearer the real one than the gap without.", "The magnetic orders were compared without spin–orbit coupling, which is strong on Ir, and can change which is lowest.", "r²SCAN can choose the wrong magnetic order, or give one to a crystal that really has none."], "caution": "The crystal's structure or ground state is in some doubt; see the notes after the results.", "structure": {"cell": {"a": 7.348, "b": 5.684, "c": 11.553}, "sites": [["Ba", "4c", 0.0165, 0.25, 0.2128], ["Ba", "4c", 0.3358, 0.25, 0.9202], ["Ir", "4c", 0.3307, 0.25, 0.5637], ["O", "4a", 0, 0, 0], ["O", "4c", 0.2077, 0.25, 0.4127], ["O", "4c", 0.4752, 0.25, 0.6985], ["O", "8d", 0.1803, 0.0092, 0.6182]], "relaxed_in": "r²SCAN", "starting_structure": "a calculated one from the Alexandria database"}, "values": {"mean_charges_e": {"Ba": 1.61, "Ir": 2.23, "O": -1.09}, "charges_of_unlike_sites_e": {"O1": -1.15, "O2": -1.18, "O3": -1.06, "O4": -1.03}, "mean_basin_volumes_Å3": {"Ba": 22.5, "Ir": 10.5, "O": 13.0}}, "ground_state": {"method": "r²SCAN", "program": "our DFT code", "energy_above_hull_meV_per_atom": 0, "magnetic_order": "antiferromagnetic"}, "notes_on_the_results": {"notes": ["The remaining notes are on the crystal's structure and ground state.", "The ground state's band edges weren't searched for again with spin–orbit coupling, so its gap with that may be too wide.", "Without a U, the gap in r²SCAN of a compound with moments on an open d shell can be several times too narrow."]}, "run_times": {"this_property": ["Our DFT code, r²SCAN single point with Bader charges (32 atoms, 80 k-points, spin-polarised): 68 s on 16 vCPUs (AMD EPYC)."]}}